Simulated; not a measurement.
{"series": "Grain boundaries in Al (fcc): the misorientation of the (113) twin, on other planes through [1-10]", "what_changes": "the plane's inclination to (113)", "about": "These values are gathered from the members' own records, and the series may have further members that aren't given here. A pair of members is compared in the methods that have both. The methods disagree on it if two put it in opposite orders, each by more than any stated margin, and it's otherwise too close to tell if one is within that margin. Signs are counted likewise. A percentage is null where the mean size is within the margin. Agreement between methods doesn't show that they're right.", "quantities": [{"quantity": "the boundary's energy, in J/m²", "methods_and_checks": ["DFT at 0 K in the DFT code, on the lowest form that a search with potentials found, but for any that was set aside. r²SCAN relaxed it, and PBEsol and RPBE are single points, scaled to their own bulk volumes. The parted faces keep the boundary's repeat, with no larger reconstruction, and may keep part of the boundary. This sort missed its lab check, of clean boundaries in metals. The median of three of our higher-energy boundaries stood for a polycrystal. The energies were measured hot, and ours are at 0 K. Works of separation are unchecked."], "members": [{"member": "0.0°, Σ11 (113)[1-10] symmetric tilt boundary", "r²SCAN": 0.238, "PBEsol": 0.192, "RPBE": 0.169}, {"member": "35.3°, Σ11 (554)/(-1-18)[1-10] asymmetric tilt boundary", "r²SCAN": 0.478, "PBEsol": 0.397, "RPBE": 0.351}, {"member": "43.3°, Σ11 (995)/(-3 -3 13)[1-10] asymmetric tilt boundary", "note": "A lower candidate was set aside, since its grains had distorted to their middles or its relaxation hadn't ended.", "r²SCAN": 0.513, "PBEsol": 0.435, "RPBE": 0.384}, {"member": "54.7°, Σ11 (441)/(-2-25)[1-10] asymmetric tilt boundary", "note": "A lower candidate was set aside, since its grains had distorted to their middles or its relaxation hadn't ended. With all its atoms free, the cleaved cell's thin grains or its second boundary changed, and r²SCAN's work of separation was 1.61 J/m². So the half of it around that boundary was held, which can leave the work a few per cent high.", "r²SCAN": 0.535, "PBEsol": 0.454, "RPBE": 0.4}, {"member": "70.5°, Σ11 (77-1)/(-5-57)[1-10] asymmetric tilt boundary", "r²SCAN": 0.544, "PBEsol": 0.462, "RPBE": 0.409}, {"member": "90.0°, Σ11 (332)[1-10] symmetric tilt boundary", "r²SCAN": 0.542, "PBEsol": 0.469, "RPBE": 0.412}], "agreement": {"margin": 0.02, "all methods": {"on_each_member's_sign": {"agree": 6, "disagree": 0}, "on_each_pair's_order": {"agree": 11, "disagree": 0, "too_close_to_tell": 4}}, "PBEsol against r²SCAN": {"on_each_member's_sign": {"agree": 6, "disagree": 0}, "on_each_pair's_order": {"agree": 11, "disagree": 0, "too_close_to_tell": 4}, "mean_difference": -0.0735, "mean_absolute_difference_as_percent_of_the_mean_size": 15.5, "mean_absolute_difference_in_changes_between_members_as_percent_of_their_mean_size": 11.9}, "RPBE against r²SCAN": {"on_each_member's_sign": {"agree": 6, "disagree": 0}, "on_each_pair's_order": {"agree": 11, "disagree": 0, "too_close_to_tell": 4}, "mean_difference": -0.121, "mean_absolute_difference_as_percent_of_the_mean_size": 25.4, "mean_absolute_difference_in_changes_between_members_as_percent_of_their_mean_size": 20.4}}}, {"quantity": "the work of separation, in J/m²", "methods_and_checks": ["DFT at 0 K in the DFT code, on the lowest form that a search with potentials found, but for any that was set aside. r²SCAN relaxed it, and PBEsol and RPBE are single points, scaled to their own bulk volumes. The parted faces keep the boundary's repeat, with no larger reconstruction, and may keep part of the boundary. This sort missed its lab check, of clean boundaries in metals. The median of three of our higher-energy boundaries stood for a polycrystal. The energies were measured hot, and ours are at 0 K. Works of separation are unchecked."], "members": [{"member": "0.0°, Σ11 (113)[1-10] symmetric tilt boundary", "r²SCAN": 1.95, "PBEsol": 2.06, "RPBE": 1.59}, {"member": "35.3°, Σ11 (554)/(-1-18)[1-10] asymmetric tilt boundary", "r²SCAN": 1.63, "PBEsol": 1.77, "RPBE": 1.34}, {"member": "43.3°, Σ11 (995)/(-3 -3 13)[1-10] asymmetric tilt boundary", "note": "A lower candidate was set aside, since its grains had distorted to their middles or its relaxation hadn't ended.", "r²SCAN": 1.67, "PBEsol": 1.83, "RPBE": 1.38}, {"member": "54.7°, Σ11 (441)/(-2-25)[1-10] asymmetric tilt boundary", "note": "A lower candidate was set aside, since its grains had distorted to their middles or its relaxation hadn't ended. With all its atoms free, the cleaved cell's thin grains or its second boundary changed, and r²SCAN's work of separation was 1.61 J/m². So the half of it around that boundary was held, which can leave the work a few per cent high.", "r²SCAN": 1.67, "PBEsol": 1.82, "RPBE": 1.38}, {"member": "70.5°, Σ11 (77-1)/(-5-57)[1-10] asymmetric tilt boundary", "r²SCAN": 1.56, "PBEsol": 1.72, "RPBE": 1.29}, {"member": "90.0°, Σ11 (332)[1-10] symmetric tilt boundary", "r²SCAN": 1.48, "PBEsol": 1.64, "RPBE": 1.22}], "agreement": {"margin": 0.04, "all methods": {"on_each_member's_sign": {"agree": 6, "disagree": 0}, "on_each_pair's_order": {"agree": 12, "disagree": 0, "too_close_to_tell": 3}}, "PBEsol against r²SCAN": {"on_each_member's_sign": {"agree": 6, "disagree": 0}, "on_each_pair's_order": {"agree": 12, "disagree": 0, "too_close_to_tell": 3}, "mean_difference": 0.147, "mean_absolute_difference_as_percent_of_the_mean_size": 8.8, "mean_absolute_difference_in_changes_between_members_as_percent_of_their_mean_size": 11.8}, "RPBE against r²SCAN": {"on_each_member's_sign": {"agree": 6, "disagree": 0}, "on_each_pair's_order": {"agree": 12, "disagree": 0, "too_close_to_tell": 3}, "mean_difference": -0.293, "mean_absolute_difference_as_percent_of_the_mean_size": 17.7, "mean_absolute_difference_in_changes_between_members_as_percent_of_their_mean_size": 20.6}}}, {"quantity": "the excess volume, in Å³/Å²", "methods_and_checks": ["DFT at 0 K in the DFT code, on the lowest form that a search with potentials found, but for any that was set aside. r²SCAN relaxed it, and PBEsol and RPBE are single points, scaled to their own bulk volumes. The parted faces keep the boundary's repeat, with no larger reconstruction, and may keep part of the boundary. This sort missed its lab check, of clean boundaries in metals. The median of three of our higher-energy boundaries stood for a polycrystal. The energies were measured hot, and ours are at 0 K. Works of separation are unchecked."], "members": [{"member": "0.0°, Σ11 (113)[1-10] symmetric tilt boundary", "r²SCAN": 0.19}, {"member": "35.3°, Σ11 (554)/(-1-18)[1-10] asymmetric tilt boundary", "r²SCAN": 0.26}, {"member": "43.3°, Σ11 (995)/(-3 -3 13)[1-10] asymmetric tilt boundary", "note": "A lower candidate was set aside, since its grains had distorted to their middles or its relaxation hadn't ended.", "r²SCAN": 0.33}, {"member": "54.7°, Σ11 (441)/(-2-25)[1-10] asymmetric tilt boundary", "note": "A lower candidate was set aside, since its grains had distorted to their middles or its relaxation hadn't ended. With all its atoms free, the cleaved cell's thin grains or its second boundary changed, and r²SCAN's work of separation was 1.61 J/m². So the half of it around that boundary was held, which can leave the work a few per cent high.", "r²SCAN": 0.37}, {"member": "70.5°, Σ11 (77-1)/(-5-57)[1-10] asymmetric tilt boundary", "r²SCAN": 0.34}, {"member": "90.0°, Σ11 (332)[1-10] symmetric tilt boundary", "r²SCAN": 0.36}]}]}